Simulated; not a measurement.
{"formula": "Ga3PSe3", "space_group": "Pmn2_1", "property": "effective masses", "method": {"name": "r²SCAN without spin–orbit coupling or phonons, as the bare bands' conductivity masses, averaged over each edge's carriers at 300 K", "program": "The DFT code and BoltzTraP2 26.3.1", "known_error": "In our tests against HSE06 with spin–orbit coupling, r²SCAN's mean masses were 8% off for the electrons of 12 semiconductors and 13% off for the holes of nine, which were mostly too light."}, "notes": ["A carrier's mass is the harmonic mean over directions.", "The distance to the next band is the least at one k-point, among the states within 0.1 eV of the edge.", "Values are capped at 50 mₑ. A heavier mass is only rough, and the interpolation's noise can make it far too light.", "The remaining notes are on the crystal's structure and ground state.", "The gap in r²SCAN is typically 20 to 30% too narrow, by our tests."], "values": {"electron_mass_mₑ": 0.19, "electron_masses_by_direction_mₑ": {"along a": 0.15, "along c": 0.19, "along b": 0.25}, "electron_density_of_states_mass_mₑ": 0.2, "effective_density_of_conduction_states_at_300_K_per_cm3": 2.2e+18, "conduction_bottom_at": "Γ", "distance_to_the_next_conduction_band_eV": 0.37, "hole_mass_mₑ": 0.87, "hole_masses_by_direction_mₑ": {"along a": 0.34, "along c": 2.1, "along b": "over 50"}, "hole_density_of_states_mass_mₑ": 1.8, "effective_density_of_valence_states_at_300_K_per_cm3": 5.8e+19, "valence_top_at": "Γ", "distance_to_the_next_valence_band_eV": 0.06}, "structure": {"cell": {"a": 3.86, "b": 15.504, "c": 5.553}, "sites": [["Ga", "2a", 0, 0.0587, 0], ["Ga", "2a", 0, 0.5683, 0.0077], ["Ga", "2a", 0, 0.8108, 0.0114], ["P", "2a", 0, 0.9368, 0.2537], ["Se", "2a", 0, 0.1916, 0.2349], ["Se", "2a", 0, 0.4329, 0.2329], ["Se", "2a", 0, 0.6889, 0.2604]], "relaxed_in": "r²SCAN", "starting_structure": "a calculated one, made by putting other elements into a structure from the Materials Project or the Crystallography Open Database and relaxing it with the learned potential PET-OMat"}, "ground_state": {"method": "r²SCAN", "program": "dft", "energy_above_hull_meV_per_atom": 6, "magnetic_order": "none"}, "notes_on_the_results": {"notes": ["Holes, whose edge lies at Γ: 0.34 mₑ along a, 2.13 along c and 550 along b, with a harmonic mean of 0.87. Their density-of-states mass, with all bands and valleys, is 1.75 mₑ. At the edge's own wavevector, the next band lies 0.06 eV lower. Among the states within 0.1 eV of the edge, that vertical distance is no smaller."]}, "run_times": {"this_property": ["r²SCAN single point with band energies (14 atoms, 24 k-points, bands at 42 k-points): 52 s on 4 vCPUs (AMD EPYC).", "r²SCAN single point with band energies, 5 runs (14 atoms, 24 k-points): from 28 s (bands at 141 k-points) to 53 s (bands at 320 k-points) on 16 vCPUs (AMD EPYC), summing to 3.8 min.", "BoltzTraP2, band interpolation and Boltzmann transport (14 atoms, 4 bands, 646 irreducible k-points): 13 s on 4 vCPUs (Intel Xeon).", "Together these used 66 vCPU-minutes."]}}